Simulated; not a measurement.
{"formula": "Y2RhGe2", "space_group": "C2/m", "property": "plasma frequency and Fermi velocity", "method": {"name": "r²SCAN", "program": "The DFT code and BoltzTraP2 26.3.1", "known_error": "In our tests on 28 metals, its plasma frequencies missed the measured ones by 13% in the median and were mostly too high, most of all in the magnets Fe and FeSn, at 1.7 and 2.6 times the measured."}, "notes": ["BoltzTraP2 interpolated the bands from 796 irreducible k-points. The sums over the Fermi surface are at 300 K, without spin–orbit coupling. The plasma frequency is Drude's, unscreened. All electrons are taken to have one mean free path λ, which isn't calculated. Correlations that make electrons heavier are left out."], "values": {"plasma_frequency_eV": 2.78, "rms_fermi_velocity_1e5_m_per_s": 3.91, "resistivity_times_mean_free_path_1e-16_ohm_m2": 27.0, "lowest_plasma_frequency_eV": 2.22, "highest_plasma_frequency_eV": 3.43, "resistivity_times_mean_free_path_along_best_axis_1e-16_ohm_m2": 20.7, "resistivity_times_mean_free_path_along_worst_axis_1e-16_ohm_m2": 36.2}, "structure": {"cell": {"a": 10.497, "b": 4.288, "c": 10.301, "beta": 117.19}, "sites": [["Y", "4i", 0.0104, 0, 0.3318], ["Y", "4i", 0.1887, 0, 0.116], ["Rh", "4i", 0.2719, 0, 0.6577], ["Ge", "4i", 0.3549, 0, 0.4414], ["Ge", "4i", 0.4812, 0, 0.1163]], "relaxed_in": "r²SCAN", "starting_structure": "a calculated one from the Open Quantum Materials Database"}, "ground_state": {"method": "r²SCAN", "program": "dft", "energy_above_hull_meV_per_atom": 0, "magnetic_order": "none"}, "notes_on_the_results": {"notes": ["The plasma frequency is 3.43 eV along b, 2.56 at 17° from a and 2.22 at 17° from the normal to the ab plane, with a root mean square of 2.78. On their own k-mesh, these sums have 0.40 states per eV and atom at the Fermi level.", "The resistivity times λ is 20.7 × 10⁻¹⁶ Ω m² along b, 28.6 at 9° from [10−1] and 36.2 at 10° from [101], with a harmonic mean of 27.0."]}, "run_times": {"this_property": ["r²SCAN single point with band energies, 5 runs (10 atoms, 240 k-points): from 11 s (bands at 128 k-points) to 26 s (bands at 796 k-points) on 16 vCPUs (AMD EPYC), summing to 88 s.", "BoltzTraP2, band interpolation and Boltzmann transport, 3 runs (10 atoms): from 3 s (6 bands, 128 irreducible k-points) to 5 s (7 bands, 796 irreducible k-points) on 4 vCPUs (AMD EPYC), summing to 12 s.", "Together these used 24 vCPU-minutes."]}}